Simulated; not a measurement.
{"formula": "TlCu2O4", "space_group": "C2/c", "property": "effective masses", "method": {"name": "r²SCAN without spin–orbit coupling or phonons, as the bare bands' conductivity masses, averaged over each edge's carriers at 300 K", "program": "The DFT code and BoltzTraP2 26.3.1", "known_error": "We have no test on magnets or on bands as narrow as its holes', whose masses depend strongly on the functional, and whose real carriers often hop as small polarons."}, "notes": ["A carrier's mass is the harmonic mean over directions.", "The distance to the next band is the least at one k-point, among the states within 0.1 eV of the edge.", "The moments are held in their order, which a real crystal may have lost at 300 K. Another order, even of nearly the same energy, can halve or double a heavy mass.", "Coordinates of k are in the reciprocal axes of the conventional cell.", "The remaining notes are on the crystal's structure and ground state.", "r²SCAN can choose the wrong magnetic order, or give one to a crystal that really has none."], "caution": "Some of these results are doubtful; see the notes after them.", "structure": {"cell": {"a": 7.847, "b": 9.66, "c": 5.563, "beta": 133.53}, "sites": [["Tl", "4e", 0, 0.3744, 0.25], ["Cu", "4a", 0, 0, 0], ["Cu", "4c", 0.25, 0.25, 0], ["O", "8f", 0.1547, 0.174, 0.1922], ["O", "8f", 0.2126, 0.4208, 0.109]], "relaxed_in": "r²SCAN", "starting_structure": "a calculated one, made by putting other elements into a structure from the Materials Project or the Crystallography Open Database and relaxing it with the learned potential PET-OMat"}, "values": {"electron_mass_mₑ": 0.96, "electron_masses_by_direction_mₑ": {"at 3° from [10−1]": 0.68, "along b": 0.71, "at 22° from the normal to the ab plane": 3.9}, "electron_density_of_states_mass_mₑ": 1.3, "effective_density_of_conduction_states_at_300_K_per_cm3": 3.7e+19, "conduction_bottom_at": "zone-boundary point k = (0, 1, 0)", "distance_to_the_next_conduction_band_of_its_spin_eV": 0.4, "hole_mass_mₑ": 4.1, "hole_masses_by_direction_mₑ": {"at 20° from the normal to the ab plane": 2.6, "along b": 3.9, "at 20° from a": 11}, "hole_density_of_states_mass_mₑ": 9.2, "effective_density_of_valence_states_at_300_K_per_cm3": 7e+20, "valence_top_at": "zone-boundary point k = (0, 0, 0.5)", "distance_to_the_next_valence_band_of_its_spin_eV": 0.93}, "ground_state": {"method": "r²SCAN", "program": "dft", "energy_above_hull_meV_per_atom": 0, "magnetic_order": "antiferromagnetic"}, "notes_on_the_results": {"notes": ["HSE06 puts the conduction bottom at Γ, so the electrons' masses may differ from these.", "The gap of these bands, 0.25 eV, is well under HSE06's, 1.59, but HSE06 can overstate the gaps of such compounds, so either may be the nearer.", "The real crystal may be a metal, without these band edges.", "The remaining notes are on the crystal's structure and ground state.", "Without a U, the gap in r²SCAN of a compound with moments on an open d shell can be several times too narrow."]}, "run_times": {"this_property": ["r²SCAN single point with band energies, 6 runs (14 atoms, 245 k-points, spin-polarised): from 22 s (bands at 1 k-point) to 51 s (bands at 265 k-points) on 16 vCPUs (Intel Xeon), summing to 4.3 min.", "BoltzTraP2, band interpolation and Boltzmann transport (14 atoms, 6 bands, 712 irreducible k-points): 13 s on 4 vCPUs (AMD EPYC).", "Together these used 70 vCPU-minutes."]}}